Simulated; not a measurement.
{"material": "amorphous SiO₂/largely crystalline HfO₂ with an oxide layer of 75% Ge and 25% Zr", "family": "dipole layers between amorphous silica and largely crystalline hafnia", "design": {"dopant": "Zr", "codopant": "Ge", "share": 75}, "added_cations_1e14_per_cm2": {"Ge": 5.44, "Zr": 1.81}, "method": "Learned potentials made this structure. NEP89 quenched the two films, and PET-MAD relaxed them, and then, with every mass set to 25 u, melted the middle of the stack at 5000 K, held it at 3200 K for 4.5 ps, cooled it to 1400 K in 9 ps and then to 100 K, and relaxed it. r²SCAN at 500 eV (PAW, Γ point, dipole correction) then relaxed it for up to 12 steps, towards 0.12 eV/Å. Atoms tagged 0 stayed where the potentials put them, and those tagged 2 moved as one body. The undoped stacks' and crystalline oxides' values were calculated beforehand in the DFT code, with the same PAW files. A threshold shift is the vacuum step of a blank, which is the same stack with a layer of HfO₂, less this stack's.", "check_against_measurements": "This method missed its check: for six elements, differences between mean shifts were 0.32 V off, where 0.25 was allowed and predicting no change gives 0.44. That supports a large change's direction, and not its size. The other quantities are unchecked. No measured shift was compared for Ge. No measured shift was compared for Zr.", "limits": "There is no silicon channel, gate metal or fixed charge, and the layer was put at the interface by hand. The potentials have no explicit long-range electrostatics. PET-MAD's energies favour large dipoles more than r²SCAN's do, so it probably exaggerates differences between layers. The slab's free faces can set its gap. The melt's height is fixed by an assumed volume for each oxide, which the added thickness mostly repeats.", "note": "This is one small glass. Its step scatters from glass to glass by 0.6 to 1.2 V, depending on the layer, so only the mean of many is a prediction. A state's shares are as the DFT code divides it among the atoms, and another division would give other shares.", "zero_of_the_shifts": "The blank only adds HfO₂ to HfO₂, which should shift nothing, yet its vacuum step lies 0.26 ± 0.05 V from that of the stack with no layer, for an unknown cause. So the zero of these shifts is unsure by about that much, and those from the blank were mostly more negative than the measured ones. This layer's mean shift is negative from the blank and positive from the stack with no layer, so the calculation doesn't show which way it moves a threshold.", "threshold_shift_of_all_cells_V": {"mean": -0.076, "standard_error": 0.07, "cells": 124, "mean_from_the_stack_with_no_layer": 0.179}, "r2SCAN": {"vacuum_step_hafnia_less_silica_eV": -1.253, "slab_gap_eV": 3.534, "highest_filled_state_shares": {"O": 0.95, "Si": 0.0, "Hf": 0.05, "Ge": 0.0, "Zr": 0.0}, "lowest_empty_state_shares": {"O": 0.57, "Si": 0.02, "Hf": 0.12, "Ge": 0.28, "Zr": 0.03}, "threshold_shift_V": -0.391, "largest_force_left_eV_per_angstrom": 0.106, "dopants": {"Ge": {"effective_coordination_number": 4.05, "oxygen_bond_angstrom": 1.768, "share_of_its_oxygens_on_Si": 0.25, "share_of_its_oxygens_on_Hf": 0.6}, "Zr": {"effective_coordination_number": 5.06, "oxygen_bond_angstrom": 2.04, "share_of_its_oxygens_on_Si": 0.36, "share_of_its_oxygens_on_Hf": 0.73}}, "Si_O_Si_bridges": 41, "oxygens_on_one_Si": 14, "O_O_bonds": 0}, "structure_from_the_learned_potentials": {"cell_angstrom": [10.5, 10.5, 29.0], "elements": "O Si Si O O Si Si O O Si O O Si O O O O O Si O O O O O O O O O Si O O Si O O O Si Si O O O Si O O O Si O O Si O O Si Si Si O Si O O O O Si O O Si Si Si O Si Si O O O O O O Hf O Hf Hf O O O O Hf Hf O Hf O O O O O O Hf Hf O O Hf Hf O O Hf O O Hf Hf O O O O Hf Hf O O Hf O O Hf O O O O O Hf O O Hf O Hf O Hf O O O O Hf O O O Hf O O O O Hf O O O O Ge O O O O Zr O Ge O Ge O Ge O O Zr Ge O O Ge O", "tags": "011101000001011010001111010101010000000011110111101000111001010111011001112211222121221112221211221122122221111211211122121212111222221211221121111111111111111111111111", "positions_angstrom": [[0.079, 10.281, 7.571], [9.845, 3.528, 10.501], [7.303, 6.606, 9.614], [0.771, 3.599, 9.711], [1.404, 2.57, 7.367], [7.206, 3.762, 8.858], [5.028, 10.358, 6.935], [2.867, 2.865, 5.257], [10.083, 4.404, 7.591], [9.795, 4.608, 5.979], [2.537, 8.238, 8.339], [8.552, 3.183, 9.571], [1.362, 2.436, 5.746], [10.255, 7.151, 12.489], [6.054, 9.508, 10.847], [9.0, 10.304, 5.412], [8.716, 7.107, 10.239], [5.268, 10.115, 8.514], [1.043, 3.939, 8.167], [8.203, 4.44, 5.628], [0.62, 9.115, 9.97], [9.855, 8.495, 14.903], [4.294, 1.149, 12.469], [2.949, 9.547, 13.139], [4.459, 1.349, 6.632], [9.932, 10.446, 12.084], [0.972, 0.906, 5.355], [6.55, 7.804, 8.832], [0.024, 10.211, 5.933], [1.945, 1.391, 13.814], [4.045, 9.175, 6.402], [5.195, 4.942, 10.64], [6.815, 3.069, 7.411], [0.403, 8.743, 5.412], [2.076, 5.134, 7.772], [9.358, 0.05, 8.623], [3.682, 5.298, 7.994], [0.218, 3.483, 5.219], [10.279, 6.094, 5.529], [7.656, 1.917, 5.292], [6.971, 3.71, 17.572], [7.365, 4.897, 16.561], [9.652, 4.953, 11.224], [5.156, 0.522, 17.738], [0.621, 7.326, 6.152], [4.033, 5.36, 9.574], [4.532, 4.73, 12.103], [6.534, 9.349, 9.321], [8.178, 9.65, 9.329], [2.228, 7.192, 5.942], [9.125, 1.379, 12.392], [4.264, 2.882, 6.103], [7.805, 0.562, 6.157], [8.265, 0.832, 7.702], [0.485, 10.491, 10.822], [1.913, 0.554, 11.296], [7.45, 5.357, 8.585], [6.435, 10.212, 6.153], [4.238, 3.925, 7.36], [3.563, 8.603, 14.305], [4.31, 6.599, 7.24], [0.86, 6.662, 10.108], [3.308, 7.849, 6.95], [2.799, 0.592, 12.675], [1.096, 7.869, 9.026], [10.158, 0.905, 9.744], [7.058, 3.302, 5.84], [10.007, 6.497, 11.02], [4.718, 9.365, 15.141], [5.545, 3.432, 5.223], [0.199, 7.421, 7.737], [10.011, 2.56, 11.775], [8.219, 6.16, 14.193], [1.693, 0.153, 19.727], [4.246, 3.668, 22.256], [0.364, 3.671, 23.73], [3.34, 10.392, 18.39], [0.916, 9.041, 16.336], [5.661, 5.423, 21.773], [3.131, 5.418, 21.968], [2.805, 0.167, 23.778], [7.439, 9.352, 18.569], [6.909, 1.917, 23.356], [3.294, 7.049, 18.484], [8.383, 5.418, 21.968], [6.91, 8.917, 23.356], [2.577, 3.257, 16.192], [9.657, 10.451, 19.93], [5.516, 5.305, 14.734], [8.055, 7.166, 23.78], [5.614, 3.671, 23.728], [5.658, 1.921, 21.77], [1.346, 1.685, 15.616], [1.66, 8.916, 23.357], [4.384, 0.24, 20.16], [10.065, 3.568, 20.198], [1.66, 5.417, 23.358], [4.247, 7.168, 22.257], [9.585, 7.306, 20.066], [0.204, 3.557, 15.702], [1.66, 1.917, 23.356], [0.364, 0.171, 23.729], [4.417, 8.586, 17.888], [9.497, 3.668, 22.256], [9.496, 7.17, 22.256], [0.363, 7.172, 23.732], [0.409, 1.922, 21.772], [7.308, 1.42, 19.4], [7.213, 6.736, 18.991], [0.389, 5.364, 19.672], [5.852, 5.535, 19.734], [3.132, 8.917, 21.968], [2.295, 0.218, 16.562], [8.576, 0.583, 18.313], [8.055, 0.167, 23.778], [1.927, 4.093, 19.34], [5.907, 9.388, 16.754], [4.608, 3.709, 20.052], [2.805, 7.165, 23.78], [3.132, 1.92, 21.967], [2.324, 8.2, 15.272], [8.382, 8.919, 21.968], [8.668, 10.196, 14.81], [2.806, 3.667, 23.781], [10.366, 0.258, 16.009], [9.496, 0.169, 22.255], [1.954, 8.728, 18.077], [5.414, 1.831, 19.517], [7.128, 4.091, 19.118], [4.245, 0.169, 22.255], [5.613, 0.172, 23.729], [0.411, 5.422, 21.773], [8.382, 1.919, 21.966], [5.613, 7.171, 23.731], [0.618, 8.912, 19.692], [0.41, 8.921, 21.772], [3.075, 1.983, 18.678], [2.674, 4.956, 14.15], [6.91, 5.417, 23.357], [5.66, 8.921, 21.773], [4.36, 6.977, 20.152], [6.851, 7.668, 16.154], [8.056, 3.667, 23.78], [1.164, 2.178, 19.774], [9.895, 8.574, 17.903], [4.672, 5.563, 18.068], [9.952, 5.091, 17.912], [7.609, 1.426, 11.828], [4.212, 5.586, 13.603], [5.49, 3.038, 17.506], [7.102, 9.835, 13.696], [2.34, 5.612, 17.124], [7.646, 0.076, 16.427], [6.094, 0.269, 12.303], [0.442, 6.141, 15.238], [6.925, 6.12, 15.397], [9.118, 1.444, 14.0], [8.396, 7.928, 18.815], [1.636, 6.992, 19.738], [9.819, 3.516, 17.246], [5.98, 3.659, 9.958], [4.131, 7.318, 13.473], [3.532, 3.844, 17.916], [9.808, 6.878, 14.152], [8.256, 2.666, 17.21], [0.11, 2.068, 18.002], [1.681, 4.906, 15.612], [6.313, 6.112, 10.81]]}, "structure_after_r2SCAN": {"cell_angstrom": [10.5, 10.5, 29.0], "elements": "O Si Si O O Si Si O O Si O O Si O O O O O Si O O O O O O O O O Si O O Si O O O Si Si O O O Si O O O Si O O Si O O Si Si Si O Si O O O O Si O O Si Si Si O Si Si O O O O O O Hf O Hf Hf O O O O Hf Hf O Hf O O O O O O Hf Hf O O Hf Hf O O Hf O O Hf Hf O O O O Hf Hf O O Hf O O Hf O O O O O Hf O O Hf O Hf O Hf O O O O Hf O O O Hf O O O O Hf O O O O Ge O O O O Zr O Ge O Ge O Ge O O Zr Ge O O Ge O", "tags": "011101000001011010001111010101010000000011110111101000111001010111011001112211222121221112221211221122122221111211211122121212111222221211221121111111111111111111111111", "positions_angstrom": [[0.079, 10.281, 7.571], [9.838, 3.42, 10.482], [7.29, 6.565, 9.682], [0.77, 3.541, 9.702], [1.404, 2.57, 7.367], [7.229, 3.719, 8.865], [5.028, 10.358, 6.935], [2.867, 2.865, 5.257], [10.083, 4.404, 7.591], [9.795, 4.608, 5.979], [2.537, 8.238, 8.339], [8.552, 3.056, 9.546], [1.362, 2.436, 5.746], [10.307, 6.906, 12.514], [6.062, 9.495, 10.837], [9.0, 10.304, 5.412], [8.687, 7.094, 10.327], [5.268, 10.115, 8.514], [1.043, 3.939, 8.167], [8.203, 4.44, 5.628], [0.605, 9.054, 9.966], [9.783, 8.139, 14.865], [4.305, 1.063, 12.51], [3.151, 9.303, 12.957], [4.459, 1.349, 6.632], [9.959, 10.365, 12.079], [0.972, 0.906, 5.355], [6.542, 7.76, 8.881], [0.024, 10.211, 5.933], [1.936, 0.99, 13.829], [4.045, 9.175, 6.402], [5.183, 4.845, 10.618], [6.815, 3.069, 7.411], [0.403, 8.743, 5.412], [2.076, 5.134, 7.772], [9.358, 0.05, 8.623], [3.682, 5.298, 7.994], [0.218, 3.483, 5.219], [10.279, 6.094, 5.529], [7.656, 1.917, 5.292], [7.004, 3.189, 17.433], [7.389, 4.349, 16.382], [9.574, 4.863, 11.129], [5.208, 0.024, 17.666], [0.621, 7.326, 6.152], [4.037, 5.338, 9.568], [4.497, 4.476, 12.03], [6.533, 9.324, 9.312], [8.178, 9.624, 9.301], [2.228, 7.192, 5.942], [9.163, 1.295, 12.449], [4.264, 2.882, 6.103], [7.805, 0.562, 6.157], [8.265, 0.832, 7.702], [0.502, 10.423, 10.816], [1.955, 0.434, 11.271], [7.495, 5.319, 8.655], [6.435, 10.212, 6.153], [4.238, 3.925, 7.36], [3.593, 8.292, 14.151], [4.31, 6.599, 7.24], [0.837, 6.601, 10.085], [3.308, 7.849, 6.95], [2.857, 0.372, 12.639], [1.099, 7.826, 9.027], [10.177, 0.865, 9.761], [7.058, 3.302, 5.84], [9.993, 6.397, 11.004], [4.752, 8.938, 15.073], [5.545, 3.432, 5.223], [0.199, 7.421, 7.737], [10.013, 2.495, 11.8], [8.227, 5.744, 14.104], [1.752, -0.352, 19.641], [4.329, 3.136, 22.176], [0.447, 3.139, 23.65], [3.387, 9.895, 18.297], [0.928, 8.602, 16.252], [5.744, 4.891, 21.693], [3.215, 4.886, 21.888], [2.889, -0.365, 23.698], [7.494, 8.828, 18.488], [6.992, 1.385, 23.276], [3.353, 6.559, 18.417], [8.466, 4.886, 21.888], [6.993, 8.385, 23.276], [2.619, 2.839, 16.103], [9.719, 9.952, 19.851], [5.456, 4.933, 14.673], [8.138, 6.634, 23.7], [5.698, 3.139, 23.648], [5.742, 1.389, 21.69], [1.359, 1.273, 15.635], [1.744, 8.384, 23.277], [4.438, -0.272, 20.076], [10.15, 3.052, 20.113], [1.743, 4.885, 23.278], [4.33, 6.636, 22.177], [9.646, 6.792, 19.987], [0.246, 3.204, 15.656], [1.743, 1.385, 23.276], [0.448, -0.361, 23.649], [4.46, 8.088, 17.788], [9.581, 3.136, 22.176], [9.58, 6.638, 22.176], [0.447, 6.64, 23.652], [0.493, 1.39, 21.692], [7.371, 0.917, 19.298], [7.271, 6.211, 18.914], [0.475, 4.863, 19.606], [5.904, 5.008, 19.651], [3.216, 8.385, 21.888], [2.311, -0.224, 16.514], [8.629, 0.054, 18.233], [8.139, -0.365, 23.698], [2.005, 3.605, 19.262], [5.958, 8.899, 16.669], [4.685, 3.19, 19.972], [2.888, 6.633, 23.7], [3.215, 1.388, 21.887], [2.28, 7.923, 15.029], [8.465, 8.387, 21.888], [8.716, 9.912, 14.725], [2.889, 3.135, 23.701], [10.372, -0.164, 16.003], [9.579, -0.363, 22.175], [1.997, 8.226, 17.969], [5.472, 1.313, 19.435], [7.169, 3.581, 18.973], [4.328, -0.363, 22.175], [5.697, -0.36, 23.649], [0.494, 4.89, 21.693], [8.466, 1.387, 21.886], [5.697, 6.639, 23.651], [0.682, 8.403, 19.609], [0.494, 8.389, 21.692], [3.144, 1.488, 18.599], [2.617, 4.639, 14.098], [6.994, 4.885, 23.277], [5.744, 8.389, 21.693], [4.434, 6.457, 20.071], [6.86, 7.162, 16.114], [8.139, 3.135, 23.7], [1.246, 1.679, 19.694], [9.94, 8.069, 17.836], [4.711, 5.056, 17.99], [9.959, 4.638, 17.884], [7.637, 1.355, 11.911], [4.156, 5.263, 13.55], [5.524, 2.525, 17.382], [7.113, 9.633, 13.648], [2.352, 5.18, 17.074], [7.677, -0.398, 16.356], [6.115, 0.187, 12.342], [0.434, 5.834, 15.264], [6.928, 5.644, 15.308], [9.188, 1.242, 14.058], [8.456, 7.4, 18.733], [1.702, 6.511, 19.679], [9.844, 3.076, 17.197], [5.979, 3.59, 9.92], [4.116, 6.98, 13.342], [3.584, 3.349, 17.818], [9.791, 6.519, 14.134], [8.32, 2.168, 17.108], [0.229, 1.65, 17.887], [1.649, 4.521, 15.572], [6.282, 6.027, 10.846]]}, "run_times": ["melt and quench of 2 cells with the learned potential PET-MAD, 64 runs (168 atoms): 2,061 to 5,232 s each on 4 vCPUs (AMD EPYC, Intel Xeon).", "r²SCAN relaxation, 128 runs (168 atoms): 105 to 713 s each on 16 vCPUs (AMD EPYC, Intel Xeon).", "HSE06 single point, 3 runs (168 atoms): 410 to 518 s each on 16 vCPUs (AMD EPYC)."]}